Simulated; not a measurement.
{"fragment": "SiClF", "formula": "SiClF", "face": "tetragonal MoSi₂(110)", "about": "Part of a network of reactions for the thermal atomic layer deposition of MoSi2 on itself. The slab was cut from the crystal at rev-vdW-DF2's lattice (a = 3.215, c = 7.867 Å), and is 6.8 Å thick, with its lowest 50% of atoms held and Mo and Si outermost. In rev-vdW-DF2 its surface energy is 8% above that of the lowest face that was tried, (112), at chemical potentials midway between those of the film's equilibria with its two neighbouring solids. In rev-vdW-DF2's tests of this slab with Cl, CO and an adatom, a finer k-mesh than the energies' moved an energy of adsorption by up to 0.005 eV (0.2%), a wider cell (where the site was the same) by 0.007 eV (0.3%), and more held layers by 0.04 eV (2.1%), where the percentages are of those energies' mean size. The film is taken to be this form of the crystal, though it may grow in another, or be amorphous.", "method": "Plane-wave PAW DFT. rev-vdW-DF2 made the structures and vibrations, from starts that learned potentials proposed, and r²SCAN+rVV10, optB88-vdW and RPBE are single points on those structures. optB88-vdW is close kin to rev-vdW-DF2, so their agreement shows little, and RPBE has no dispersion, so it binds large fragments too weakly. A star marks what is adsorbed. Each fragment is alone in its cell on a clean face, where a film that grows is crowded and rough. Energies are electronic, with no zero-point energy unless they say so. The slab is Mo28Si56, with its lowest 42 atoms held, in a cell of 1.25 nm² by 22.5 Å, with a dipole correction. Its k-mesh is 2×2 shifted for structures and 3×3 for energies, which are extrapolated from a Gaussian smearing of 0.2 eV. Each energy had a search for lower electronic states. rev-vdW-DF2's also tested for a magnet, and the other methods have spin only where it found one. Free molecules and solids were relaxed in rev-vdW-DF2 too, in cells and meshes of their own, and each method has one cutoff for them and the slab. Atoms count as bonded within 1.22 times the sum of their covalent radii plus 0.1 Å, and hollows of different stacking aren't told apart. Wavenumbers are with the slab held still, so by the reduced mass the stretch of a bond to one of its atoms is too low, by up to about half where that atom is much the lighter.", "search": "The learned potential PET-MAD relaxed 112 starts, which were made by docking it at random sites. It then tried 64 changes to the lowest. Another learned potential relaxed 144 more starts. DFT relaxed 6 of the proposed structures. Its state came from none of those searches' starts, but from a second search or a saddle's descent.", "known_errors": ["Against 9 binding energies of H, O and small molecules on Ru, Rh and Ir, derived from measurements, the mean absolute error was 0.33 eV (29% of the mean size) in rev-vdW-DF2, 0.49 (43%) in r²SCAN+rVV10, 0.33 (29%) in optB88-vdW and 0.29 (25%) in RPBE. In rev-vdW-DF2, all of them were too strong. RPBE's error is mostly that of NH₃ and two alkanes, which it binds too weakly or not at all. In rev-vdW-DF2, 7 differences between them of over 0.2 eV (0.61 on average) were 25% off, and 100% had the right sign. So rev-vdW-DF2 missed our pass mark (0.2 eV and 25%, with differences under 50% off and 85% right in sign). Trends between faces are barely tested. No measured case had a halogen, a precursor or a large ligand, or was on Mo or a compound.", "A random 75 early fragments were searched again, about three times as hard and from another seed. In rev-vdW-DF2 that found a state over 0.1 eV lower (3% of a mean formation energy) in 6 of them, by at most 0.8 eV. The larger ones among them had had about 50 to 65 starts on PET-MAD, where later ones have 112."], "formation_energy_eV": {"reaction": "HF(g) + SiH4(g) + HCl(g) → SiClF* + 3 H2(g)", "rev-vdW-DF2": -2.99, "r²SCAN+rVV10": -3.13, "optB88-vdW": -3.0, "RPBE": -2.14, "range": "0.99 eV, 35% of their mean size (0.14 eV without RPBE)", "signs": "agree"}, "in_rev-vdW-DF2": {"bonded": "Si to 2 Mo and 2 Si; Cl to 1 Mo", "bonds_to_the_slab_Å": {"Si2–Si(s)": [2.28, 2.28], "Si2–Mo(s)": [2.94, 3.02], "Cl3–Mo(s)": [2.63]}, "own_bonds_Å": {"F1–Si2": 1.62, "Si2–Cl3": 2.22}, "bader_charge_e": -0.5, "bader_charges_e": {"F1": -0.86, "Si2": 1.05, "Cl3": -0.69}, "work_function_eV": {"clean": 4.45, "with_it": 4.84}, "d_band_centre_of_the_bonded_atoms_when_clean_eV": -0.11, "largest_move_of_a_slab_atom_Å": 0.19, "wavenumbers_cm-1": "71 80 91 156 201 276 314 355 823", "poses_and_their_eV_above_it_on_the_structures_mesh": [["Si to 2 Mo and 2 Si; Cl to 1 Mo", 0.0], ["Si to 1 Mo", 0.1], ["Si to 1 Mo and 2 Si; Cl to 1 Mo", 0.24]], "structure_Å": "F1 0.00 0.00 3.23; Si2 0.14 0.74 1.80; Cl3 0.53 2.78 2.57; Si(s) 1.55 0.40 0.05; Si(s) -1.30 0.95 0.05; Mo(s) -0.31 -1.59 -0.08; Mo(s) 0.57 2.98 -0.05"}, "run_times": ["a search for a fragment's poses with the learned potential PET-MAD (87 atoms): 688 s on 16 vCPUs (Intel Xeon).", "relaxations with a learned potential, and not DFT (87 atoms): 11 s on one shared H100.", "rev-vdW-DF2 relaxation of a slab, 7 runs (84 to 87 atoms): 23 to 344 s each on 16 vCPUs (AMD EPYC, Intel Xeon).", "rev-vdW-DF2 single point on a slab, with a search for lower electronic states, 3 runs (84 to 87 atoms): 35 to 702 s each on 16 vCPUs (AMD EPYC, Intel Xeon).", "r²SCAN+rVV10 single point on a slab, with a search for lower electronic states, 2 runs (84 to 87 atoms): 157 to 251 s each on 16 vCPUs (Intel Xeon).", "optB88-vdW single point on a slab, with a search for lower electronic states, 2 runs (84 to 87 atoms): 63 to 76 s each on 16 vCPUs (Intel Xeon).", "RPBE single point on a slab, with a search for lower electronic states, 2 runs (84 to 87 atoms): 51 to 101 s each on 16 vCPUs (Intel Xeon).", "rev-vdW-DF2 force constants of an adsorbate by finite differences in the DFT code (87 atoms): 247 s on 16 vCPUs (AMD EPYC)."]}